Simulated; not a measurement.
{"formula": "Sc5RuIn4", "space_group": "P4/mmm", "property": "electric field gradients and quadrupole couplings", "method": {"name": "r²SCAN", "program": "dft", "known_error": "In our tests on 74 crystals, none a known magnet or with a U, 83 quadrupole couplings lay typically 10% from the measured ones, but small ones can be far off, and in four salts with nearly degenerate d orbitals Fe's Mössbauer splittings were mostly 1.6 to 3 times too large."}, "notes": ["The gradients are for atoms at rest. Vzz is the tensor's principal value of largest size. A coupling is the size of eQVzz/h, for the isotope's tabulated quadrupole moment Q (Stone, IAEA, INDC(NDS)-0833, 2021). A site's number counts its element's sites in the structure's order.", "Spin–orbit coupling is left out, which can move the gradients at and beside In. In our tests it moved some heavy elements' by next to nothing, and Bi's in Bi₂Se₃ by over half.", "The gradients are those of the magnetic state, whose order, uneven filling of the orbitals or slight distortion can give a site a gradient or an asymmetry that the structure's symmetry forbids. Where it makes a site's atoms differ, the largest is given. An NQR line leaves out the hyperfine field of that order, which would split it.", "The remaining notes are on the crystal's structure and ground state.", "r²SCAN can give a metal moments that are too large, or that the real one lacks, and can choose the wrong order."], "caution": "Some of these results are doubtful; see the notes after them.", "values": {"sites": {"Sc1": {"Vzz_1e21_V_per_m2": 1.36, "asymmetry": 0.0, "isotope": "45Sc", "quadrupole_coupling_size_MHz": 7.25, "highest_NQR_line_MHz": 1.55}, "Sc2": {"Vzz_1e21_V_per_m2": 1.41, "asymmetry": 0.0, "isotope": "45Sc", "quadrupole_coupling_size_MHz": 7.49, "highest_NQR_line_MHz": 1.6}, "Sc3": {"Vzz_1e21_V_per_m2": 1.21, "asymmetry": 0.0, "isotope": "45Sc", "quadrupole_coupling_size_MHz": 6.46, "highest_NQR_line_MHz": 1.38}, "Ru": {"Vzz_1e21_V_per_m2": 8.98, "asymmetry": 0.0, "isotope": "101Ru", "quadrupole_coupling_size_MHz": 99.9, "highest_NQR_line_MHz": 30.0}, "In1": {"Vzz_1e21_V_per_m2": -11.2, "asymmetry": 0.0, "Vzz_axis": "along c", "isotope": "115In", "quadrupole_coupling_size_MHz": 209, "highest_NQR_line_MHz": 34.8}, "In2": {"Vzz_1e21_V_per_m2": -7.1, "asymmetry": 0.0, "Vzz_axis": "along c", "isotope": "115In", "quadrupole_coupling_size_MHz": 133, "highest_NQR_line_MHz": 22.1}}}, "structure": {"cell": {"a": 3.25, "c": 20.067}, "sites": [["Sc", "1a", 0, 0, 0], ["Sc", "2g", 0, 0, 0.212], ["Sc", "2g", 0, 0, 0.4242], ["Ru", "1d", 0.5, 0.5, 0.5], ["In", "2h", 0.5, 0.5, 0.1059], ["In", "2h", 0.5, 0.5, 0.3159]], "relaxed_in": "r²SCAN", "starting_structure": "a calculated one from the Alexandria database"}, "ground_state": {"method": "r²SCAN", "program": "dft", "energy_above_hull_meV_per_atom": 8, "magnetic_order": "ferrimagnetic", "kind_of_order_is_decided_in_this_method": false}, "notes_on_the_results": {"notes": ["By Löwdin's projections, In1's p orbital along the axis of Vzz holds 1.00 electrons, and the two across it 0.77 each on average; In2's p orbital along the axis of Vzz holds 0.98 electrons, and the two across it 0.79 each on average. These counts move charge from anions to cations, so they compare only between sites with like neighbours, and to about 0.03 electron. In our tests such counts followed large changes of a gradient, but not always those of about 10%.", "At Sc1, Sc2, Sc3 and Ru, a coarser mesh of k-points may change the gradient by up to a quarter, or by 0.04 × 10²¹ V/m² where it is small.", "The remaining notes are on the crystal's structure and ground state.", "The magnetic order is undecided, since the lowest states are too close to rank with confidence."]}, "run_times": {"this_property": ["r²SCAN single point with electric field gradients, 2 runs (10 atoms, spin-polarised): 40 s (900 k-points) and 63 s (1,944 k-points) on 16 vCPUs (AMD EPYC).", "r²SCAN single point (10 atoms, 484 k-points, spin-polarised): 31 s on 16 vCPUs (AMD EPYC).", "Together these used 36 vCPU-minutes."]}}